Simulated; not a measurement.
{"formula": "Ba4P2O", "space_group": "I4/mmm", "property": "surface energy and band edges", "of": {"face": "(0 0 1)", "termination": "Ba, with P at 0.70 Å beneath it as cut"}, "method": {"name": "r²SCAN+rVV10 on a slab, with HSE06 for the band edges that are marked so", "program": "dft", "known_error": "In our tests on ten faces, ionisation energies were on average 0.4 eV off in HSE06 and 0.8 in r²SCAN, and up to 1.1 and 1.7 too low (MgO), and seven faces' affinities 0.3 and 0.4 eV off on average, and up to 0.9 and 1.2; the surface energy is untested."}, "notes": ["The band edges are the crystal's own, and leave out the face's states in the gap.", "The cut breaks 7.7 Ba–P (3.17 Å) bonds per nm², for the two new faces together.", "The slab is bare and stoichiometric. A learned potential (PET-OMat) chose its cut and starting positions, from which r²SCAN+rVV10 relaxed it, with its middle held. A reconstruction may have been missed."], "caution": "The crystal's structure or ground state is in some doubt; see the notes after the results.", "values": {"surface_energy_J_per_m2": 0.54, "ionisation_energy_eV": 3.13, "electron_affinity_eV": 2.2, "ionisation_energy_hse06_eV": 3.29, "electron_affinity_hse06_eV": 2.01, "gap_at_face_eV": 0.5, "filled_surface_states_above_valence_top_eV": 0.42, "tensile_surface_stress_averaged_over_directions_N_per_m": 1.5, "outer_atoms_move_out_from_slab_middle_A": {"Ba": 0.03}}, "structure": {"cell": {"a": 5.099, "c": 16.866}, "sites": [["Ba", "4c", 0, 0.5, 0], ["Ba", "4e", 0, 0, 0.1768], ["P", "4e", 0, 0, 0.3647], ["O", "2a", 0, 0, 0]], "relaxed_in": "r²SCAN+rVV10", "starting_structure": "a calculated one from the Alexandria database", "slab": {"atoms": 21, "thickness_A": 25.3, "surface_cell": {"a": 5.1, "b": 5.1, "gamma": 90.0}}}, "ground_state": {"method": "r²SCAN+rVV10", "program": "dft", "energy_above_hull_meV_per_atom": 12, "magnetic_order": "none"}, "notes_on_the_results": {"notes": ["The remaining notes are on the crystal's structure and ground state.", "The crystal lies 12 meV per atom above another structure of this formula, one from the Materials Project in space group Cmce.", "At its size, the gap in r²SCAN+rVV10 is typically 20 to 40% too narrow, by our tests, and can be under half the real one."]}, "run_times": {"this_property": ["The learned potential PET-OMat, first guess at the structure, which DFT may not use (7 atoms): 10 s on 4 vCPUs (AMD EPYC).", "The learned potential PET-OMat, screening and relaxations of candidate slabs, 4 runs (at most 128 atoms): from 33 s (1 face) to 6.5 min (14 faces) on 16 vCPUs, summing to 9.0 min.", "r²SCAN+rVV10 single point, 13 runs: from 9 s (42 atoms, 4 k-points, cell with vacuum) to 98 s (56 atoms, 8 k-points, cell with vacuum) on 16 vCPUs, summing to 8.1 min.", "r²SCAN+rVV10 single point, 8 runs: from 25 s (7 atoms, 144 k-points) to 80 s (21 atoms, 8 k-points, cell with vacuum) on 4 vCPUs (Intel Xeon), summing to 6.3 min.", "r²SCAN+rVV10 relaxation in a fixed cell, 10 runs (cell with vacuum): from 8 s (21 atoms, 25 k-points, 4 steps) to 3.9 min (70 atoms, 10 k-points, 8 steps) on 16 vCPUs, summing to 12 min.", "r²SCAN+rVV10 single point with band energies, 5 runs (cell with vacuum): from 13 s (21 atoms, 36 k-points, bands at 17 k-points) to 1.7 min (84 atoms, 8 k-points, bands at 12 k-points) on 16 vCPUs (AMD EPYC), summing to 5.5 min.", "r²SCAN+rVV10 single point with band energies, 2 runs (7 atoms, bands at 1 k-point): 7 s (64 k-points) and 8 s (147 k-points) on 4 vCPUs (Intel Xeon).", "HSE06 single point with band energies (7 atoms, 64 k-points, bands at 3 k-points): 13 s on 16 vCPUs (AMD EPYC).", "HSE06 single point, 5 runs (cell with vacuum): from 32 s (21 atoms, 8 k-points) to 4.6 min (42 atoms, 4 k-points) on 16 vCPUs, summing to 10 min.", "Together these used 12 vCPU-hours.", "These runs were for 5 cuts of its faces together."]}}